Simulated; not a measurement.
{"formula": "CaAcCr2O8", "space_group": "I-4m2", "property": "altermagnetism and spin splitting", "method": {"name": "r²SCAN+U (U = 1 eV on Cr)", "program": "dft", "known_error": "Its classing of a given order agreed with a second analysis for all 137 antiferromagnets in our tests, so it is as sure as the calculated order and structure."}, "notes": ["The values leave out spin–orbit coupling.", "The remaining notes are on the crystal's structure and ground state.", "r²SCAN+U can choose the wrong magnetic order, or give one to a crystal that really has none."], "structure": {"cell": {"a": 7.439, "c": 6.52}, "sites": [["Ca", "2a", 0, 0, 0], ["Cr", "2b", 0, 0, 0.5], ["Cr", "2c", 0, 0.5, 0.25], ["Ac", "2d", 0, 0.5, 0.75], ["O", "8i", 0.1736, 0, 0.3322], ["O", "8i", 0.3237, 0, 0.9025]], "relaxed_in": "r²SCAN+U (U = 1 eV on Cr)", "starting_structure": "a calculated one from the Alexandria database"}, "values": {"is_altermagnet": false, "largest_spin_moment_within_a_sphere_μB": 0.7}, "ground_state": {"method": "r²SCAN+U", "program": "dft", "energy_above_hull_meV_per_atom": 45, "magnetic_order": "antiferromagnetic"}, "notes_on_the_results": {"notes": ["In the calculated order, spins are opposed in all of the Cr1–Cr1 pairs at 6.19 Å and in none at 6.52 Å. An element's sites are numbered as they come in the structure. The real crystal's pattern can be another.", "It isn't an altermagnet, since a translation takes one spin's atoms to the other's, which makes the two spins' bands the same at every k-point. None of the orders that were searched is one.", "The remaining notes are on the crystal's structure and ground state.", "In our tests on oxides of tetravalent or pentavalent Cr, so narrow a gap in r²SCAN with a U was typically a quarter of HSE06's. So it may be several times too narrow, though the only one that we could set against measurement was too wide."]}}